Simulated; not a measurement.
{"formula": "Pa4H15", "space_group": "I-43d", "property": "orbital make-up of the electronic states", "method": {"name": "r²SCAN, with Löwdin's projections of the states", "program": "our DFT code", "known_error": "In our tests on 61 crystals, our DFT code and VASP agreed within 0.05 eV on a centre and 1 point on a share nine times in ten, but another choice of orbitals often changes a share by 10 to 60% of itself, and typically moves a centre by 0.1 eV, or by 0.3 for an early metal's d and 0.7 for a metal's p."}, "notes": ["Our DFT code projects the states on free atoms' orbitals, made orthogonal by Löwdin's method, and our own script averages over energy, so counts and shares are approximate.", "A shell's centre is the mean energy of the middle 80% of its filled states, over all its element's atoms, and its marks are the means around their 10% and 90% points. Its count includes its share of the bonds, so a formally empty shell has one too.", "Energies are from the Fermi level, and states are counted down to −12 eV, or −17 for Pa 6d. A shell may have gaps between its marks, so its centre is a mean and needn't be a level. Weight in a distant band can pull a mark far out, and the centre too.", "In reality the 5f states of Pa are much changed by spin–orbit coupling and by correlation, which are left out, so their figures are only a rough guide.", "Densities of states are of both spins, and are converged to about 5%, except beside narrow peaks and in dips. Those at the Fermi level are averaged over about 0.1 eV, so beside a steep edge they take in its tail.", "The rest of the states lies in shells that aren't named, such as most elements' outer s, or in no orbital, as between the atoms. Most metals' empty p shells aren't projected on, so their neighbours' counts and shares take in part of that weight.", "The d shell of Pa is wide enough to take in part of the neighbours' states, so its weight in the filled states and at the Fermi level can be too high.", "The remaining notes are on the crystal's structure and ground state.", "Few compounds of Pa have been made, so a missing competing phase is likelier than usual.", "A partly filled 5f shell has several states in r²SCAN, and a calculation can end in one that is up to 0.1 eV per atom above the lowest, with another gap and another ranking of the magnetic orders. In our tests, r²SCAN's volumes for metals with moments on uranium, plutonium or americium ran from 6% too small to 15% too large.", "The ground state's moments on protactinium are the spins alone, without the orbital moments that spin–orbit coupling brings. The real moments on protactinium, and their order, may be quite different, and in many such metals they vanish.", "DFT can miss strong correlation in the 5f bands of protactinium, so the real states at the Fermi level may be quite different.", "r²SCAN can give a metal moments that are too large, or that the real one lacks, and can choose the wrong order."], "values": {"filled_shells": {"Pa 6d": {"electrons_per_atom": 2.5, "centre_eV": -5.1, "lower_mark_eV": -6.7, "upper_mark_eV": -3.2}, "Pa 5f": {"electrons_per_atom": 1.8, "centre_eV": -1.61, "lower_mark_eV": -4.6, "upper_mark_eV": -0.2}, "H 1s": {"electrons_per_atom": 1.0, "centre_eV": -4.91, "lower_mark_eV": -7.0, "upper_mark_eV": -3.5}}, "states_at_the_fermi_level_per_eV_per_atom": 0.27, "mean_states_per_eV_per_atom_in_ranges_from_the_fermi_level": {"−1.5 to 0 eV": 0.18, "−0.3 to 0 eV": 0.28, "0 to 0.3 eV": 0.56, "0 to 1.5 eV": 1.34}, "shares_at_the_fermi_level_percent": {"Pa 5f": 88, "Pa 6d": 11, "H 1s": 1, "the rest": 1}, "states_at_the_fermi_level_per_eV_per_atom_of_its_element": {"Pa 6d": 0.14, "Pa 5f": 1.14, "H 1s": 0.003}}, "structure": {"cell": {"a": 8.83}, "sites": [["Pa", "16c", 0.2101, 0.2101, 0.2101], ["H", "12a", 0.375, 0, 0.25], ["H", "48e", 0.0272, 0.3737, 0.1576]], "relaxed_in": "r²SCAN", "starting_structure": "a guess, made by putting other elements into another crystal's structure, and relaxing or resizing it with learned potentials"}, "ground_state": {"method": "r²SCAN", "program": "our DFT code", "energy_above_hull_meV_per_atom": 0, "magnetic_order": "ferromagnetic"}, "notes_on_the_results": {"notes": ["Within 1.5 eV of the Fermi level the density of states, per eV and atom and averaged over about 0.1 eV, is highest (2.36) at +1.30 eV. Unaveraged, it is under 0.002, as in a gap or a very light band, from about −2.89 to −0.69 eV."]}, "run_times": {"this_property": ["Our DFT code, r²SCAN single point with density of states (38 atoms, 6×6×6 k-mesh, 11×11×11 k-mesh for the density of states, spin-polarised): 2.1 min on 16 vCPUs (Intel Xeon)."]}}